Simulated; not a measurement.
{"formula": "Rb3Nb2AsSe11", "space_group": "Cc", "property": "the paramagnet's gap, local moments and mass enhancement, from its d electrons' repulsion", "method": {"name": "DFT+DMFT, starting from the crystal as relaxed in r²SCAN+rVV10", "program": "w2dynamics 1.1.5; Quantum ESPRESSO 7.5; TRIQS 4.0.2", "settings": {"double_counting": "fixed", "bands": "pbesol", "kelvin": 600, "anion_u": true}, "run_in": "PBEsol+DMFT at 600 K with a fixed double counting", "by_quantity": ["band gap: PBEsol+DMFT at 600 K with a fixed double counting, paramagnetic"], "in_general": "Dynamical mean-field theory solves open d shells' density–density repulsion by quantum Monte Carlo, without magnetic order, spin–orbit coupling or correlations between atoms. It starts from DFT, with a fixed U lowering anions' p levels. U is from linear response (±0.5 eV), and J 70% of the atom's. Gaps are mostly within 1 eV of measurement (Fe₂O₃'s is nearly doubled), γ within about threefold. Some Mott insulators stay metallic. This calculation starts from PBEsol's bands. In our tests its gaps on r²SCAN's and PBEsol's bands differed by up to about 0.8 eV, either way. On r²SCAN's its γ was lower in 9 of 10 metals, typically by 15%, and so further below measurement in 8. On r²SCAN's bands over a third of the high-spin oxides of Mn, Fe and Co didn't settle, and so got no values. On PBEsol's, the fluoride MnF₂'s gap is 2 to 4 eV too narrow. Quantum ESPRESSO gives the bands and U. TRIQS gives the orbitals and lattice sums, and w2dynamics the Monte Carlo, which TRIQS repeats. Our own scripts run the loop, fit the self-energy, and derive gaps, masses and γ.", "caveats": ["A broad band may give none, though it holds many states. The gap is found from a self-energy that is continued from imaginary frequencies, so gaps that differ by under about 0.4 eV may differ only by noise.", "Hund's coupling, the double counting and the use of a U on anions were chosen here to suit measured gaps, masses and heat capacities, perhaps including this crystal's."]}, "values": {"paramagnet's_state_by_DMFT_(insulator_semimetal_bad_metal_damped_metal_or_Fermi_liquid)": "insulator", "paramagnet's_gap_by_DMFT_in_eV": 1.5, "magnetic_ions'_share_of_the_states_at_the_poorer_edge_of_the_gap_by_DMFT_taken_as_0_if_there_is_no_gap_or_a_wide_band_sets_it_in_%": 0, "mass_enhancement_by_DMFT": null, "electronic_heat_capacity_coefficient_γ_by_DMFT_per_formula_unit_in_mJ/(mol_K²)": null, "paramagnet's_largest_lasting_local_moment_along_one_axis_by_DMFT_in_μB": 0.0, "largest_instantaneous_local_moment_along_one_axis_by_DMFT_in_μB": 1.67}, "structure": {"cell": {"a": 15.099, "b": 13.216, "c": 10.045, "beta": 99.97}, "sites": [["Rb", "4a", 0, 0.0676, 0], ["Rb", "4a", 0.1114, 0.4211, 0.7562], ["Rb", "4a", 0.2482, 0.0783, 0.6703], ["Nb", "4a", 0.1993, 0.2283, 0.2735], ["Nb", "4a", 0.3822, 0.2957, 0.0871], ["As", "4a", 0.4641, 0.1577, 0.8219], ["Se", "4a", 0.0334, 0.168, 0.6738], ["Se", "4a", 0.0882, 0.3101, 0.0775], ["Se", "4a", 0.1176, 0.343, 0.4311], ["Se", "4a", 0.1298, 0.0792, 0.3315], ["Se", "4a", 0.2028, 0.2056, 0.0145], ["Se", "4a", 0.296, 0.4635, 0.0263], ["Se", "4a", 0.3052, 0.4059, 0.2493], ["Se", "4a", 0.3307, 0.2514, 0.4792], ["Se", "4a", 0.3679, 0.1613, 0.2927], ["Se", "4a", 0.3948, 0.3198, 0.8294], ["Se", "4a", 0.3943, 0.1, 0.0102]], "relaxed_in": "r²SCAN+rVV10", "starting_structure": "a measured one from the Crystallography Open Database"}, "notes_on_the_results": {"notes": ["DFT+DMFT of the paramagnet at 600 K, by w2dynamics and TRIQS on Quantum ESPRESSO's PBEsol bands without spin. A fixed U, from linear response in other compounds, acts on the p shells: 2 eV on As and 3 eV on Se. The d shells have U from linear response and J at 70% of the free atom's: 2.9 and 0.48 eV for Nb1; 2.9 and 0.48 eV for Nb2. The double counting is fixed at the bands' own d counts, which holds the shells near those, in place of the density's feedback.", "The paramagnet is an insulator, with a gap of 1.5 eV, where the bands have a gap of 1.5 eV. In their nearest 0.5 eV, the main bodies of states are 2% Nb1 d and 3% Nb2 d on the filled side and 30% Nb1 d and 24% Nb2 d on the empty one.", "Nb1's d shell holds 3.90 electrons with its share of the bonds (3.93 in the bands), and that number fluctuates by ±1.15. Electrons in each orbital: 0.68; 0.70; 0.82; 0.83; 0.88.", "Nb1's moment is 1.67 μB at any instant, as a root mean square along one axis, and 0.03 μB of that lasts rather than being screened. Its d states peak at about −2.3 and +1.1 eV from the middle of the gap.", "Nb2's d shell holds 3.88 electrons with its share of the bonds (3.91 in the bands), and that number fluctuates by ±1.14. Electrons in each orbital, lowest level first: 0.67; 0.72; 0.76; 0.85; 0.89.", "Nb2's moment is 1.67 μB at any instant, as a root mean square along one axis, and 0.04 μB of that lasts rather than being screened. Its d states peak at about −2.4 and +1.3 eV from the middle of the gap. Peaks that lie over 1 eV away are rough, and may merge. A broad band may give none, though it holds many states. The gap is found from a self-energy that is continued from imaginary frequencies, so gaps that differ by under about 0.4 eV may differ only by noise."]}, "run_times": {"this_calculation": ["Quantum ESPRESSO, DFPT@PBEsol linear-response Hubbard U with its ground state (34 atoms, 2 perturbed atoms, coarse k- and q-meshes): 57 min on 16 vCPUs (AMD EPYC)."]}}